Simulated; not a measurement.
{"formula": "Sc2Zn16Sn", "space_group": "R3m", "property": "optical response and colour of a metal", "method": {"name": "r²SCAN", "program": "dft", "known_error": "In our tests on 21 metals, its reflectance near 633 nm missed the measured one by 4 percentage points in the median, but by 19 to 28 in copper, TiN and AuAl₂, and in an earlier test by 38 in VN."}, "notes": ["The spectrum is that of independent particles, without local fields or spin–orbit coupling. The free electrons' damping isn't calculated, but taken as 0.1 eV. The transitions between bands are smeared by 0.1 eV, and their lifetimes, which would smooth peaks and dips, are left out.", "A reflectance is a flat surface's at normal incidence, and the colour is that of its mirror reflection in daylight. They and ε are means over polarisations. The film is free-standing and has that mean ε, and the sunlight is AM1.5G. The sphere is far smaller than the wavelength, and a value for a range is a mean over photon energy. The dip is the lowest clear local minimum from 390 to 750 nm, and its place is only rough.", "The lowest plasmon is taken as the first energy at which ε₁ rises through zero with an ε₂ under 2, or under 5 if that zero is sharp. The strongest peak of energy loss can lie far higher. Over 8 eV ε₁ often grazes zero, so the plasmon can be many eV wide, and another zero could have counted. Its energy hasn't been tested against measurement.", "The remaining notes are on the crystal's structure and ground state.", "r²SCAN puts grey tin, the reference for Sn, about 0.1 eV per atom too far below white tin, the metal (against the real difference in Mehl et al., arXiv:2010.07168). So a metal's formation energy can be about 0.1 eV too high for each Sn atom, as our fit to measured intermetallics also finds, with a wide scatter. That changes its energy above the hull only where elemental Sn is a competing phase."], "values": {"unscreened_plasma_energy_of_free_electrons_eV": 4.24, "least_unscreened_plasma_energy_over_polarisations_eV": 3.95, "polarisation_of_plasmon_and_onset": "along c", "lowest_plasmon_eV": 12.87, "interband_onset_eV": null, "reflectance_percent": {"450 nm": 68, "550 nm": 61, "633 nm": 60, "650 nm": 60}, "permittivity_at_633_nm": {"ε1": 4.2, "ε2": 34}, "dip_in_reflectance": {"wavelength_nm": 670, "reflectance_percent": 59}, "interband_ε2": {"0.5 eV": 62, "0.75 eV": 54, "1 eV": 49, "1.25 eV": 39, "1.5 eV": 36, "2 eV": 34, "3 eV": 25, "5 eV": 4.7}, "colour_CIELAB": {"L*": 83, "a*": 0, "b*": -5, "C*": 5}, "sunlight_absorbed_by_an_opaque_piece_percent": 35, "daylight_through_a_10_nm_film_percent": 11, "width_of_hyperbolic_range_eV": 0.0, "absorption_of_a_small_sphere_in_water_um2_per_um3": {"400 to 700 nm": 7.7, "700 to 1350 nm": 3.7}, "mean_interband_ε2_from_800_to_2500_nm": 47}, "structure": {"cell": {"a": 8.926, "c": 12.798}, "sites": [["Sc", "3a", 0, 0, 0], ["Sc", "3a", 0, 0, 0.324], ["Zn", "3a", 0, 0, 0.5531], ["Zn", "9b", 0.1593, 0.8407, 0.4914], ["Zn", "9b", 0.1631, 0.8369, 0.1503], ["Zn", "9b", 0.1791, 0.8209, 0.8342], ["Zn", "18c", 0.0012, 0.3189, 0.6582], ["Sn", "3a", 0, 0, 0.7608]], "relaxed_in": "r²SCAN", "starting_structure": "a calculated one from the Alexandria database"}, "ground_state": {"method": "r²SCAN", "program": "dft", "energy_above_hull_meV_per_atom": 28, "magnetic_order": "none"}, "notes_on_the_results": {"notes": ["The free electrons' plasma energy is 4.24 eV (3.9 across c and 4.8 along c). The plasmon is given for light polarised along c, where the crystal conducts best. That polarisation's ε₁ first rises through zero at 1.20 eV, but with an ε₂ of 27 that is too damped to count as a plasmon. The lowest zero that is sharp, or has little loss, is the plasmon at 12.87 eV.", "For light polarised along c, the ε₂ of the transitions between bands is already over 1 at 0.3 eV, the lowest energy that is looked at, so no onset is given. A clear window, in which it stays under 1 just above the plasmon, is looked for only where the plasmon lies under 5 eV.", "At 633 nm, depending on the polarisation, it reflects 62% across c and 56% along c, a contrast of 6 points.", "The absorption of a small sphere of it in water has no strong, clear peak between 0.5 and 5 eV, but rises to 47 μm² per μm³ by 5 eV. The sphere's plasmon needs ε₁ near −3.5 and a small ε₂.", "From 2.18 eV to 2.61 eV, ε₁ is negative for one polarisation and positive for another, and that is the widest of several such stretches. But to count as hyperbolic it has to be larger in size than ε₂ in both, and no such range is 0.05 eV wide. Within that stretch it comes nearest at 2.45 eV, where ε is −8.2 + 38i across c and 7.8 + 36i along c."]}, "run_times": {"this_property": ["r²SCAN single point with independent-particle optics (19 atoms, 200 k-points, 215 bands, k·p interpolation between the k-points): 3.1 min on 4 vCPUs (Intel Xeon)."]}}